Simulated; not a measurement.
{"formula": "BiZr3F15", "space_group": "P-1", "property": "band gap", "method": {"name": "HSE06, without phonons or spin–orbit coupling, but for the values that name the coupling", "program": "dft", "known_error": "In our tests on 56 compounds of Tl, Pb or Bi, HSE06 without spin–orbit coupling missed the measured gap by 0.5 eV on average, and was usually too wide."}, "notes": ["The change that spin–orbit coupling makes to the gap is from HSE06 made self-consistent with it.", "HSE06's band edges weren't searched for again with the coupling, so its gap with that may really be narrower.", "In our tests on 16 gaps under 4 eV, HSE06 with the coupling was 0.2 eV narrower than measured on average, and it can be 1 eV narrower in an ionic crystal.", "Coordinates of k are in the reciprocal axes of the conventional cell."], "caution": "The crystal's structure or ground state is in some doubt; see the notes after the results.", "structure": {"cell": {"a": 8.157, "b": 8.174, "c": 16.361, "alpha": 100.04, "beta": 99.96, "gamma": 99.88}, "sites": [["Bi", "2i", 0.1772, 0.3238, 0.3739], ["Bi", "2i", 0.3166, 0.7506, 0.0876], ["Zr", "2i", 0.1799, 0.3233, 0.8717], ["Zr", "2i", 0.2427, 0.2503, 0.1208], ["Zr", "2i", 0.2458, 0.8258, 0.3405], ["Zr", "2i", 0.2546, 0.2523, 0.6258], ["Zr", "2i", 0.257, 0.8219, 0.8366], ["Zr", "2i", 0.3264, 0.7561, 0.5876], ["F", "2i", 0.0019, 0.7785, 0.3881], ["F", "2i", 0.0127, 0.7712, 0.8886], ["F", "2i", 0.0289, 0.746, 0.2311], ["F", "2i", 0.0281, 0.6779, 0.0752], ["F", "2i", 0.054, 0.7616, 0.7387], ["F", "2i", 0.07, 0.6943, 0.5725], ["F", "2i", 0.143, 0.0319, 0.3361], ["F", "2i", 0.1592, 0.056, 0.8446], ["F", "2i", 0.1807, 0.5699, 0.3214], ["F", "2i", 0.1944, 0.5536, 0.8226], ["F", "2i", 0.2002, 0.9984, 0.1058], ["F", "2i", 0.2282, 0.2117, 0.5001], ["F", "2i", 0.2333, 0.229, 0.9951], ["F", "2i", 0.236, 0.9972, 0.6167], ["F", "2i", 0.2492, 0.5307, 0.9724], ["F", "2i", 0.2582, 0.5528, 0.4866], ["F", "2i", 0.2686, 0.5017, 0.6368], ["F", "2i", 0.278, 0.274, 0.7527], ["F", "2i", 0.2653, 0.5028, 0.1416], ["F", "2i", 0.2793, 0.2699, 0.2466], ["F", "2i", 0.3094, 0.8527, 0.4737], ["F", "2i", 0.3205, 0.8626, 0.9646], ["F", "2i", 0.3438, 0.83, 0.2365], ["F", "2i", 0.3519, 0.8046, 0.7191], ["F", "2i", 0.4367, 0.3542, 0.9034], ["F", "2i", 0.4562, 0.0207, 0.8596], ["F", "2i", 0.459, 0.0395, 0.3829], ["F", "2i", 0.4666, 0.3522, 0.4064], ["F", "2i", 0.4911, 0.7256, 0.3647], ["F", "2i", 0.4988, 0.7245, 0.8617]], "relaxed_in": "r²SCAN", "starting_structure": "a calculated one from the Materials Project"}, "values": {"band_gap_eV": 6.96, "gap_type": "indirect", "valence_top_at": "zone-boundary point k = (0.5, −0.5, 0)", "conduction_bottom_at": "zone-boundary point k = (0.5, 0, −0.5)", "least_direct_gap_eV": 7.0, "least_direct_gap_at": "zone-boundary point k = (0.5, 0, −0.5)", "band_gap_with_spin_orbit_eV": 6.39, "least_direct_gap_with_spin_orbit_eV": 6.45}, "ground_state": {"method": "r²SCAN", "program": "dft", "energy_above_hull_meV_per_atom": 13, "band_gap_eV": 5.8, "band_gap_with_spin_orbit_eV": 5.41, "magnetic_order": "none"}, "notes_on_the_results": {"notes": ["The remaining notes are on the crystal's structure and ground state.", "The ground state's band edges weren't searched for again with spin–orbit coupling, so its gap with that may be too wide."]}, "run_times": {"this_property": ["HSE06 single point with band energies, 2 runs (76 atoms, 4 k-points): 1.7 min (bands at 6 k-points) and 1.9 min (bands at 4 k-points) on 32 vCPUs (Intel Xeon).", "HSE06+SOC single point with band energies (76 atoms, 4 k-points, bands at 4 k-points): 12 min on 32 vCPUs (Intel Xeon).", "Together these used 8.5 vCPU-hours."]}}